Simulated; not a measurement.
{"formula": "Bi6ZnO4(AsO4)4", "space_group": "P1", "property": "spin–orbit splittings at the band edges", "method": {"name": "r²SCAN with spin–orbit coupling", "program": "dft", "known_error": "In our tests on 11 semiconductors with no atom heavier than tellurium, r²SCAN's split-off energies were typically 5% under the measured ones (in Carrier and Wei, arXiv:cond-mat/0403409), while its gaps are usually too narrow, and its spin splittings have had only one test against measurement (Sakano et al., arXiv:1205.3005)."}, "notes": ["The bands, and so the gap, were made self-consistent with spin–orbit coupling, with no atom moved.", "Coordinates of k are in the reciprocal axes of the conventional cell.", "The remaining notes are on the crystal's structure and ground state.", "With spin–orbit coupling a gap in r²SCAN is usually too narrow, so it needn't be nearer the real one than the gap without."], "caution": "The crystal's structure or ground state is in some doubt; see the notes after the results.", "values": {"r²SCAN_gap_without_the_coupling_eV": 3.85, "r²SCAN_gap_with_the_coupling_eV": 3.37, "valence_top_at": "Γ", "conduction_bottom_at": "near k = (0.43, 0.09, −0.11)", "valence_spin_splitting_meV": 0, "valence_spin_splitting_coefficient_α_eV_Å": "under 0.05", "conduction_spin_splitting_meV": 81, "conduction_spin_splitting_coefficient_α_eV_Å": 0.59}, "structure": {"cell": {"a": 7.033, "b": 7.654, "c": 9.458, "alpha": 105.22, "beta": 95.47, "gamma": 112.55}, "sites": [["Bi", "1a", 0, 0, 0], ["Bi", "1a", 0.0526, 0.6395, 0.5483], ["Bi", "1a", 0.2096, 0.0744, 0.398], ["Bi", "1a", 0.6036, 0.4841, 0.7426], ["Bi", "1a", 0.7486, 0.9145, 0.5849], ["Bi", "1a", 0.8397, 0.5704, 0.1494], ["Zn", "1a", 0.4851, 0.773, 0.0287], ["As", "1a", 0.0661, 0.388, 0.8334], ["As", "1a", 0.3436, 0.5266, 0.2883], ["As", "1a", 0.4529, 0.0377, 0.8358], ["As", "1a", 0.7295, 0.1553, 0.3218], ["O", "1a", 0.0303, 0.4311, 0.0099], ["O", "1a", 0.0645, 0.1613, 0.7637], ["O", "1a", 0.0643, 0.8802, 0.178], ["O", "1a", 0.1521, 0.6085, 0.3086], ["O", "1a", 0.2429, 0.2725, 0.2249], ["O", "1a", 0.2991, 0.9369, 0.9483], ["O", "1a", 0.307, 0.5623, 0.8344], ["O", "1a", 0.3254, 0.9602, 0.6536], ["O", "1a", 0.4754, 0.5977, 0.4685], ["O", "1a", 0.5006, 0.6262, 0.1783], ["O", "1a", 0.5146, 0.0113, 0.3692], ["O", "1a", 0.5555, 0.2901, 0.9034], ["O", "1a", 0.6402, 0.9492, 0.828], ["O", "1a", 0.7209, 0.0442, 0.1381], ["O", "1a", 0.7404, 0.6885, 0.9597], ["O", "1a", 0.7473, 0.3899, 0.3567], ["O", "1a", 0.8511, 0.7379, 0.6917], ["O", "1a", 0.874, 0.3988, 0.7169], ["O", "1a", 0.947, 0.1773, 0.4329], ["O", "1a", 0.9511, 0.8129, 0.4363]], "relaxed_in": "r²SCAN", "starting_structure": "a guess, made by putting other elements into another crystal's structure, and relaxing or resizing it with learned potentials"}, "ground_state": {"method": "r²SCAN", "program": "dft", "energy_above_hull_meV_per_atom": 0, "magnetic_order": "none"}, "notes_on_the_results": {"notes": ["Without the coupling, neither edge is a threefold level that lies clear of the other bands, so no split-off energy is given.", "Spins at the valence edge: the band's two branches lie within 1 meV of each other. Near Γ they have no splitting that is linear in k, or one with a coefficient under 0.05 eV Å. The fit gives about 0.045, which is too small to be resolved here.", "Spins at the conduction edge: the band's two branches lie 81 meV apart. The edge lies 0.110 Å⁻¹ from the zone-boundary point k = (0.5, 0, 0), where time reversal makes them meet, and 36 meV lower than the band there. Near that point they part by 2αk, with a linear coefficient α of 0.59 eV Å roughly along [3 −1 1], 0.16 roughly along [0 1 1], and next to nothing at right angles to both. The spins keep mostly to one axis, roughly along [2 3 −2]. Their component along it makes up 97% of their squared length, with each direction of k weighted by its splitting squared. But the spin–orbit field that splits the branches keeps less to one axis than the spins do, since they follow it more fully along some axes than along others. The field's share, which is the largest α² over the sum of α² along α's three principal axes, is 93%, and counts as the overall share. Rashba's pattern makes up 49% of the spins' squared length, with the same weights.", "The remaining notes are on the crystal's structure and ground state.", "The ground state's band edges weren't searched for again with spin–orbit coupling, so its gap with that may be too wide.", "Without spin–orbit coupling, a wide gap in r²SCAN of an oxide of Bi is typically within about 10% of the measured edge of absorption."]}, "run_times": {"this_property": ["r²SCAN+SOC single point with band energies (31 atoms, 24 k-points, with a search for the band edges over many further k-points): 2.9 min on 16 vCPUs (AMD EPYC)."]}}